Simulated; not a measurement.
{"formula": "Y3PdCu2", "space_group": "P4/mmm", "property": "plasma frequency and Fermi velocity", "method": {"name": "r²SCAN", "program": "The DFT code and BoltzTraP2 26.3.1", "known_error": "In our tests on 28 metals, its plasma frequencies missed the measured ones by 13% in the median and were mostly too high, most of all in the magnets Fe and FeSn, at 1.7 and 2.6 times the measured."}, "notes": ["BoltzTraP2 interpolated the bands from 385 irreducible k-points. The sums over the Fermi surface are at 300 K, without spin–orbit coupling. The plasma frequency is Drude's, unscreened. All electrons are taken to have one mean free path λ, which isn't calculated. Correlations that make electrons heavier are left out."], "structure": {"cell": {"a": 3.481, "c": 10.393}, "sites": [["Y", "1a", 0, 0, 0], ["Y", "2g", 0, 0, 0.3317], ["Pd", "1d", 0.5, 0.5, 0.5], ["Cu", "2h", 0.5, 0.5, 0.1665]], "relaxed_in": "r²SCAN", "starting_structure": "a calculated one from the Alexandria database"}, "values": {"plasma_frequency_eV": 4.95, "rms_fermi_velocity_1e5_m_per_s": 5.33, "resistivity_times_mean_free_path_1e-16_ohm_m2": 11.3, "lowest_plasma_frequency_eV": 4.15, "highest_plasma_frequency_eV": 5.3, "resistivity_times_mean_free_path_along_best_axis_1e-16_ohm_m2": 9.98, "resistivity_times_mean_free_path_along_worst_axis_1e-16_ohm_m2": 15.4}, "ground_state": {"method": "r²SCAN", "program": "dft", "energy_above_hull_meV_per_atom": 34, "magnetic_order": "none"}, "notes_on_the_results": {"notes": ["The plasma frequency is 5.30 eV in the ab plane and 4.15 along c, with a root mean square of 4.95. On their own k-mesh, these sums have 0.69 states per eV and atom at the Fermi level.", "The resistivity times λ is 9.98 × 10⁻¹⁶ Ω m² in the ab plane and 15.4 along c, with a harmonic mean of 11.3."]}, "run_times": {"this_property": ["r²SCAN single point with band energies, 2 runs (6 atoms, 384 k-points): 11 s (bands at 72 k-points) and 13 s (bands at 164 k-points) on 4 vCPUs (AMD EPYC).", "r²SCAN single point with band energies, 3 runs (6 atoms, 384 k-points): from 8 s to 9 s (both of those: bands at 320 k-points) on 16 vCPUs (AMD EPYC), summing to 25 s.", "BoltzTraP2, band interpolation and Boltzmann transport, 3 runs (6 atoms, 6 bands): from 5 s (385 irreducible k-points) to 6 s (164 irreducible k-points) on 4 vCPUs (AMD EPYC), summing to 17 s.", "Together these used 9.4 vCPU-minutes."]}}